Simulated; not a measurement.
{"formula": "Zr2InC", "space_group": "P6_3/mmc", "property": "the elastic constants, and the bulk, shear and Young's moduli", "method": {"name": "small strains, starting from the crystal as relaxed in BLYP", "program": "our DFT code", "run_in": "BLYP", "as_run": ["Our DFT code strained the relaxed crystal, in BLYP."], "in_general": "The cell is strained slightly along each independent direction, its atoms are relaxed, and the elastic constants are read from the stresses, in the ground state's own method and magnetic order. The moduli are Hill's means for a dense polycrystal at 0 K. They say how a perfect crystal gives at first, and nothing of when it yields or breaks. Our DFT code, VASP or ABINIT gives the forces and stresses, and our own scripts fit the constants to them. Outside our DFT code they also relax the atoms, and they correct VASP's stress for its cutoff."}, "notes": ["Our DFT code strained the relaxed crystal, in BLYP."], "structure": {"cell": {"a": 3.417, "c": 15.225}, "sites": [["Zr", "4f", "1/3", "2/3", 0.5815], ["In", "2c", "1/3", "2/3", 0.25], ["C", "2a", 0, 0, 0]], "relaxed_in": "BLYP", "starting_structure": "a calculated one from the Materials Project"}, "values": {"bulk_modulus_in_GPa": 107, "shear_modulus_in_GPa": 73, "Young's_modulus_in_GPa": 178}, "notes_on_the_results": {"notes": ["Elastic constants in GPa (atoms relaxed under strains of about 2%, x along a and y in the plane of a and b): C₁₁ = 225, C₁₂ = 57.2, C₁₃ = 51.5, C₃₃ = 192, C₄₄ = 61.4.", "A polycrystal, by Hill's mean: bulk modulus 107 GPa, shear modulus 72.8 GPa, Young's modulus 178 GPa, Poisson's ratio 0.22."]}, "run_times": {"this_calculation": ["Our DFT code, BLYP relaxation in a fixed cell for the elastic constants, 4 runs (8 atoms, 2,000 k-points): from 9 s (3 steps) to 41 s (4 steps) on 16 vCPUs (AMD EPYC), summing to 1.8 min."]}}